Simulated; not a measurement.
{"formula": "K2HgZn2H6", "space_group": "P-1", "property": "band gap", "method": {"name": "HSE06, without phonons or spin–orbit coupling, but for the values that name the coupling", "program": "dft", "known_error": "In our tests on 150 semiconductors to which it gave 1 to 4 eV, HSE06 missed the measured gap by 0.3 eV on average, and was up to about 1 eV too narrow in ionic ones."}, "notes": ["HSE06's band edges were sought on its k-mesh, at points where the ground state's bands lie at or near their edges, and where its own levels pointed to a narrower gap. So a place that symmetry doesn't fix is usually taken from those bands, and is only rough.", "The change that spin–orbit coupling makes to the gap is from HSE06 made self-consistent with it.", "In our tests on 16 gaps under 4 eV, HSE06 with the coupling was 0.2 eV narrower than measured on average, and it can be 1 eV narrower in an ionic crystal.", "Coordinates of k are in the reciprocal axes of the conventional cell."], "structure": {"cell": {"a": 5.16, "b": 6.45, "c": 6.972, "alpha": 100.78, "beta": 103.69, "gamma": 106.96}, "sites": [["K", "2i", 0.4395, 0.7022, 0.2588], ["Hg", "1a", 0, 0, 0], ["Zn", "2i", 0.1739, 0.6394, 0.6653], ["H", "2i", 0.1784, 0.4218, 0.4621], ["H", "2i", 0.2054, 0.5369, 0.8576], ["H", "2i", 0.3809, 0.8659, 0.6492]], "relaxed_in": "r²SCAN", "starting_structure": "a calculated one from the Alexandria database"}, "values": {"band_gap_eV": 3.6, "gap_type": "indirect", "valence_top_at": "near k = (−0.08, 0.08, 0.17)", "conduction_bottom_at": "zone-boundary point k = (0.5, 0, −0.5)", "least_direct_gap_eV": 4.05, "least_direct_gap_at": "near k = (0.08, 0, −0.33)", "band_gap_with_spin_orbit_eV": 3.48, "least_direct_gap_with_spin_orbit_eV": 3.92}, "ground_state": {"method": "r²SCAN", "program": "dft", "energy_above_hull_meV_per_atom": 47, "band_gap_eV": 3.13, "band_gap_with_spin_orbit_eV": 2.99, "magnetic_order": "none"}, "run_times": {"this_property": ["HSE06 single point with band energies, 2 runs (11 atoms): 9 s (24 k-points, bands at 3 k-points) and 27 s (36 k-points, bands at 10 k-points) on 16 vCPUs (Intel Xeon).", "HSE06+SOC single point with band energies (11 atoms, 24 k-points, bands at 3 k-points): 66 s on 16 vCPUs (Intel Xeon).", "Together these used 27 vCPU-minutes."]}}